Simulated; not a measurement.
{"formula": "In4Se3", "space_group": "Pnnm", "property": "sound speeds, the Debye temperature, and rough estimates of the thermal conductivity", "method": {"name": "Christoffel's equation for sound, starting from the crystal as relaxed in vdW-DF2", "program": "VASP 6.6.1", "in_general": "The elastic constants, from strained cells in the ground state's own method, give the speeds and the Debye temperature. Cahill's model gives the conductivity of a glass, and Slack's formula a rough one for the crystal, with no scattering calculated and the anharmonicity guessed from Poisson's ratio. In our test on 51 measured crystals, with r²SCAN's elastic constants, Slack's was typically off by a factor of 2.6, either way. The ground state's own program gives the stresses. Our own scripts fit the elastic constants to them, and apply the published formulas."}, "structure": {"cell": {"a": 13.056, "b": 16.484, "c": 4.305}, "sites": [["In", "4g", 0.024, 0.1878, 0], ["In", "4g", 0.1126, 0.4261, 0], ["In", "4g", 0.1463, 0.0401, 0], ["In", "4g", 0.1662, 0.7147, 0], ["Se", "4g", 0.3482, 0.4358, 0], ["Se", "4g", 0.3471, 0.104, 0], ["Se", "4g", 0.3654, 0.7728, 0]], "relaxed_in": "vdW-DF2", "starting_structure": "a calculated one from the Materials Project"}, "values": {"longitudinal_sound_speed_of_a_polycrystal_in_km/s": null, "shear_sound_speed_of_a_polycrystal_in_km/s": null, "Debye_mean_of_the_sound_speeds_in_km/s": null, "highest_sound_speed_in_any_direction_in_km/s": null, "lowest_sound_speed_in_any_direction_in_km/s": null, "acoustic_impedance_of_a_polycrystal_in_MRayl": null, "Debye_temperature_from_the_elastic_constants_in_K": null, "least_lattice_thermal_conductivity_at_300_K_by_Cahill's_model_in_W/(m_K)": null, "lattice_thermal_conductivity_at_300_K_by_Slack's_formula_in_W/(m_K)": null}, "notes_on_the_results": {"notes": ["Sound, from the elastic constants by VASP's vdW-DF2: not settled, since a strained cell's calculation failed."]}, "run_times": {"this_calculation": ["The learned potential PET-OMat, finite-difference Hessian to precondition DFT's relaxation, 6 runs (28 atoms): 13 to 15 s each on 4 vCPUs (AMD EPYC), summing to 83 s.", "VASP, vdW-DF2 relaxation in a fixed cell for the elastic constants, 5 runs (28 atoms, 280 k-points): from 3.7 h (5 steps) to 5.6 h (6 steps) on 32 vCPUs (AMD EPYC), summing to 25 h.", "VASP, vdW-DF2 relaxation in a fixed cell for the elastic constants, unfinished (28 atoms, 280 k-points): 10 h on 32 vCPUs (Intel Xeon).", "Together these used 1121 vCPU-hours."]}}